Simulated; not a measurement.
{"formula": "MnCu3", "space_group": "Pm-3m", "property": "plasma frequency and Fermi velocity", "method": {"name": "r²SCAN", "program": "The DFT code and BoltzTraP2 26.3.1", "known_error": "In our tests on 28 metals, its plasma frequencies missed the measured ones by 13% in the median and were mostly too high, most of all in the magnets Fe and FeSn, at 1.7 and 2.6 times the measured."}, "notes": ["BoltzTraP2 interpolated the bands from 495 irreducible k-points. The sums over the Fermi surface are at 300 K, without spin–orbit coupling, averaged over magnetic domains. The plasma frequency is Drude's, unscreened. All electrons are taken to have one mean free path λ, which isn't calculated. Correlations that make electrons heavier are left out.", "These are the figures of the magnetic order that is given, and can change much with that order.", "The remaining notes are on the crystal's structure and ground state.", "r²SCAN can give a metal moments that are too large, or that the real one lacks, and can choose the wrong order."], "caution": "The crystal's structure or ground state is in some doubt; see the notes after the results.", "structure": {"cell": {"a": 3.673}, "sites": [["Mn", "1a", 0, 0, 0], ["Cu", "3c", 0, 0.5, 0.5]], "relaxed_in": "r²SCAN", "starting_structure": "an ordered model of a disordered alloy, made by putting other elements into a structure from the Materials Project or the Crystallography Open Database and relaxing it with the learned potential PET-OMat"}, "values": {"plasma_frequency_eV": 5.81, "rms_fermi_velocity_1e5_m_per_s": 6.01, "resistivity_times_mean_free_path_1e-16_ohm_m2": 9.33}, "ground_state": {"method": "r²SCAN", "program": "dft", "energy_above_hull_meV_per_atom": 51, "magnetic_order": "antiferromagnetic"}, "notes_on_the_results": {"notes": ["The remaining notes are on the crystal's structure and ground state.", "Another structure of this formula, one from the Materials Project in space group P6_3/mmc, lies 16 meV per atom below the crystal.", "In its magnetic order, a distortion strains the crystal by up to 1.4%, which is averaged out in the structure that is given."]}, "run_times": {"this_property": ["r²SCAN single point with band energies, 5 runs (8 atoms, 968 k-points, spin-polarised): from 10 s (bands at 90 k-points) to 21 s (bands at 320 k-points) on 16 vCPUs (AMD EPYC), summing to 77 s.", "BoltzTraP2, band interpolation and Boltzmann transport, 3 runs (8 atoms, 10 bands): from 11 s (195 irreducible k-points) to 24 s (90 irreducible k-points) on 4 vCPUs (AMD EPYC), summing to 57 s.", "Together these used 24 vCPU-minutes."]}}